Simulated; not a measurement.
{"formula": "MgAu6Zn6", "space_group": "P6/mmm", "property": "optical response and colour of a metal", "method": {"name": "r²SCAN", "program": "dft", "known_error": "In our tests on 21 metals, its reflectance near 633 nm missed the measured one by 4 percentage points in the median, but by 19 to 28 in copper, TiN and AuAl₂, and in an earlier test by 38 in VN."}, "notes": ["The spectrum is that of independent particles, without local fields or spin–orbit coupling. The free electrons' damping isn't calculated, but taken as 0.1 eV. The transitions between bands are smeared by 0.1 eV, and their lifetimes, which would smooth peaks and dips, are left out.", "A reflectance is a flat surface's at normal incidence, and the colour is that of its mirror reflection in daylight. They and ε are means over polarisations. The film is free-standing and has that mean ε, and the sunlight is AM1.5G. The sphere is far smaller than the wavelength, and a value for a range is a mean over photon energy.", "r²SCAN puts the filled d bands of Au too high, so any transitions from them begin too low, in a true metal by some tenths of an eV.", "The lowest plasmon is taken as the first energy at which ε₁ rises through zero with an ε₂ under 2, or under 5 if that zero is sharp."], "values": {"unscreened_plasma_energy_of_free_electrons_eV": 6.13, "least_unscreened_plasma_energy_over_polarisations_eV": 5.76, "polarisation_of_plasmon_and_onset": "along c", "lowest_plasmon_eV": null, "interband_onset_eV": null, "reflectance_percent": {"450 nm": 72, "550 nm": 76, "633 nm": 77, "650 nm": 77}, "permittivity_at_633_nm": {"ε1": -23, "ε2": 23}, "interband_ε2": {"0.5 eV": 150, "0.75 eV": 62, "1 eV": 36, "1.25 eV": 31, "1.5 eV": 34, "2 eV": 21, "3 eV": 8.3, "5 eV": 4.3}, "plasmonic_quality_−ε1/ε2_at_633_nm": 0.99, "colour_CIELAB": {"L*": 90, "a*": 1, "b*": 3, "C*": 3}, "sunlight_absorbed_by_an_opaque_piece_percent": 23, "daylight_through_a_10_nm_film_percent": 20, "width_of_hyperbolic_range_eV": 0.0, "absorption_of_a_small_sphere_in_water_um2_per_um3": {"400 to 700 nm": 12, "700 to 1350 nm": 2.9}, "mean_interband_ε2_from_800_to_2500_nm": 53}, "structure": {"cell": {"a": 5.242, "c": 8.875}, "sites": [["Mg", "1a", 0, 0, 0], ["Au", "2c", "1/3", "2/3", 0], ["Au", "2d", "1/3", "2/3", 0.5], ["Au", "2e", 0, 0, 0.3328], ["Zn", "6i", 0.5, 0, 0.2485]], "relaxed_in": "r²SCAN", "starting_structure": "a calculated one from the Alexandria database"}, "ground_state": {"method": "r²SCAN", "program": "dft", "energy_above_hull_meV_per_atom": 27, "magnetic_order": "none"}, "notes_on_the_results": {"notes": ["The free electrons' plasma energy is 6.13 eV (5.8 across c and 6.8 along c). The plasmon is given for light polarised along c, where the crystal conducts best. That polarisation's ε₁ first rises through zero at 7.75 eV, but with an ε₂ of 2.4 that is too damped to count as a plasmon. With such a loss a zero counts only if its width is under a fifth of its energy, and this one's width is 4.12 eV. That polarisation has no plasmon up to 21 eV.", "For light polarised along c, the ε₂ of the transitions between bands is already over 1 at 0.3 eV, the lowest energy that is looked at, so no onset is given.", "At 633 nm, depending on the polarisation, it reflects 76% across c and 80% along c, a contrast of 4 points.", "The absorption of a small sphere of it in water has no strong, clear peak between 0.5 and 5 eV, but rises to 111 μm² per μm³ by 5 eV. The sphere's plasmon needs ε₁ near −3.5 and a small ε₂.", "From 7.62 eV to 7.75 eV, ε₁ is negative for one polarisation and positive for another. But to count as hyperbolic it has to be larger in size than ε₂ in both, and no such range is 0.05 eV wide. Within that stretch it comes nearest at 7.72 eV, where ε is 0.04 + 2.7i across c and −0.04 + 2.4i along c."]}, "run_times": {"this_property": ["r²SCAN single point with independent-particle optics (13 atoms, 405 k-points, 163 bands, k·p interpolation between the k-points): 2.6 min on 4 vCPUs (Intel Xeon)."]}}